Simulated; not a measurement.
{"formula": "Nb3BrCl7", "space_group": "Cm", "property": "band gap", "method": {"name": "HSE06, without phonons or spin–orbit coupling", "program": "dft", "known_error": "We have no test on such magnets, and in our tests on 44 magnetic insulators of 3d metals HSE06 missed the measured gap by 0.7 eV on average."}, "notes": ["The least direct gap is taken within one spin.", "An atomic sphere holds only a third to three quarters of a 4d or 5d ion's spin.", "Coordinates of k are in the reciprocal axes of the conventional cell.", "The remaining notes are on the crystal's structure and ground state.", "r²SCAN+rVV10 can choose the wrong magnetic order, or give one to a crystal that really has none."], "caution": "The crystal's structure or ground state is in some doubt; see the notes after the results.", "structure": {"cell": {"a": 11.736, "b": 6.776, "c": 8.5, "beta": 131.79}, "sites": [["Nb", "2a", 0, 0, 0], ["Nb", "4b", 0.2089, 0.2073, 0.0024], ["Br", "2a", -0.0115, 0, 0.6874], ["Cl", "2a", 0.4291, 0, 0.2628], ["Cl", "2a", 0.5364, 0, 0.7922], ["Cl", "2a", 0.9095, 0, 0.2148], ["Cl", "4b", 0.1796, 0.2468, 0.2588], ["Cl", "4b", 0.2872, 0.2478, 0.7893]], "relaxed_in": "r²SCAN+rVV10", "starting_structure": "a calculated one from the Alexandria database"}, "values": {"band_gap_eV": 0.99, "gap_type": "between opposite spins", "valence_top_at": "zone-boundary point k = (0, 0, 0.5)", "conduction_bottom_at": "zone-boundary point k = (1, 0, −0.5)", "least_direct_gap_eV": 1.28, "least_direct_gap_at": "zone-boundary point k = (0, 0, 0.5)", "sizes_of_the_largest_moments_within_atomic_spheres_μB": {"Nb": 0.19}}, "ground_state": {"method": "r²SCAN+rVV10", "program": "dft", "energy_above_hull_meV_per_atom": 6, "band_gap_eV": 0.38, "magnetic_order": "ferromagnetic", "kind_of_order_is_decided_in_this_method": false}, "notes_on_the_results": {"notes": ["The valence top is in the majority spin, and the conduction bottom in the other.", "The remaining notes are on the crystal's structure and ground state.", "The magnetic order is undecided, since the lowest states are too close to rank with confidence.", "The gap depends on the order: in r²SCAN+rVV10 and on the same k-points, another state, with opposed spins and no net moment, has a gap that is 0.12 eV wider."]}, "run_times": {"this_property": ["HSE06 single point with band energies (11 atoms, 3×3×3 k-mesh, bands at 6 k-points, spin-polarised): 62 s on 16 vCPUs (AMD EPYC).", "PBEsol+U single point, 2 runs (11 atoms, 16 k-points, spin-polarised): 6 to 21 s each on 4 vCPUs (Intel Xeon).", "PBEsol+U search for the lowest filling of the orbitals (11 atoms, 16 k-points, spin-polarised, light settings): 2.3 min on 4 vCPUs (AMD EPYC 9R45).", "HSE06 single point with band energies (11 atoms, 3×3×3 k-mesh, bands at 6 k-points, spin-polarised): 4.0 min on 16 vCPUs (AMD EPYC).", "Together these used 91 vCPU-minutes."]}}